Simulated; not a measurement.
{"formula": "Pd5AgBi2", "space_group": "I4/mmm", "property": "relaxed structure and formation energy", "method": {"name": "r²SCAN", "program": "dft", "known_error": "On compounds other than oxides and halides in our tests, it missed measured formation enthalpies by 0.06 eV per atom and volumes by 1.6% on average. Its competing phases and elements may have used any of our builds. Put on one zero, their energies agreed within 0.13 meV per atom in nine of ten, but about one magnetic run in fifty ended in another state."}, "notes": ["A learned potential took the relaxation's first steps, and DFT finished it. No distortion of lower symmetry was looked for, except any that an order of spins or orbitals brings, so the crystal may be unstable against one.", "The values with spin–orbit coupling rest on a further run, with no atom moved. All the others leave it out. In our tests on four compounds of Pb, formation energies lay 0.12 eV per atom below measured enthalpies on average without the coupling, and 0.03 below with it.", "The hull is built from a list of measured and predicted phases of these elements, in the same method. Most of those were relaxed by a learned potential and then loosely by DFT, which in a few left the potential's cell as it was.", "In our tests the cohesive energies of 22 transition metals missed by 0.4 eV per atom on average, and a compound carries its elements' errors in proportion.", "Without spin–orbit coupling, which lowers free atoms of Tl, Pb, Bi and Po, the cohesive energy is too high.", "The states at the Fermi level are averaged over about 0.1 eV.", "A label such as Pd1 counts that element's sites, in the structure's order.", "The formation energy is relative to fcc Pd (ferromagnetic in r²SCAN, unlike the real metal; the moments lower that metal by about 10 meV per Pd atom), fcc Ag and rhombohedral Bi.", "Our list of phases has no other structure of this formula, so none was compared."], "structure": {"cell": {"a": 4.993, "c": 11.601}, "sites": [["Pd", "2a", 0, 0, 0], ["Pd", "8g", 0, 0.5, 0.1206], ["Ag", "2b", 0, 0, 0.5], ["Bi", "4e", 0, 0, 0.2411]], "relaxed_in": "r²SCAN", "before_relaxation": {"source": "a calculated one from the Alexandria database", "space_group": "I4/mmm", "cell": {"a": 5.031, "c": 11.729}, "sites": [["Pd", "2a", 0, 0, 0], ["Pd", "8g", 0, 0.5, 0.1209], ["Ag", "2b", 0, 0, 0.5], ["Bi", "4e", 0, 0, 0.2414]]}}, "values": {"formation_energy_eV_per_atom": -0.149, "energy_above_hull_meV_per_atom": 79, "cohesive_energy_eV_per_atom": 3.64, "band_gap_eV": 0.0, "states_at_fermi_level_per_eV_per_atom": 0.38, "unenhanced_sommerfeld_coefficient_mJ_per_K2_per_mol_of_atoms": 0.9, "density_g_per_cm3": 12.15, "volume_Å3_per_atom": 18.08, "magnetic_order": "none", "formation_energy_with_spin_orbit_eV_per_atom": -0.099, "band_gap_with_spin_orbit_eV": 0.0, "states_at_fermi_level_with_spin_orbit_per_eV_per_atom": 0.41, "dimensions_of_bonding": 3, "is_polar": false, "nearest_neighbours_Å": {"Pd–Bi": 2.8, "Pd–Pd": 2.8, "Pd–Ag": 2.86}, "neighbours": {"Pd1": "2 Bi at 2.80 Å and 8 Pd at 2.86 Å", "Pd2": "4 Pd (1 at 2.80, 2 at 2.86 and 1 at 3.00 Å), 4 Bi (2 at 2.86 and 2 at 2.97 Å) and 2 Ag at 2.86 Å", "Ag": "8 Pd at 2.86 Å and 2 Bi at 3.00 Å", "Bi": "9 Pd (1 at 2.80, 4 at 2.86 and 4 at 2.97 Å) and 1 Ag at 3.00 Å"}, "shortest_distances_of_other_pairs_Å": {"Bi–Bi": 3.54}, "lowest_mixture_of_other_formulas": [{"formula": "Pd5Bi2", "space_group": "C2/m", "share_of_atoms": 0.778, "formation_energy_eV_per_atom": -0.256, "structure_is_from": "the Materials Project"}, {"formula": "PdAg3", "space_group": "P4/mmm", "share_of_atoms": 0.167, "formation_energy_eV_per_atom": -0.075, "structure_is_by_analogy": true}, {"formula": "PdBi", "space_group": "P6_3/mmc", "share_of_atoms": 0.056, "formation_energy_eV_per_atom": -0.298, "structure_is_from": "the Materials Project"}], "energy_above_that_mixture_meV_per_atom": 79}, "notes_on_the_results": {"notes": ["No lower state came from starting with parallel spins."]}, "run_times": {"relaxation_and_ground_state": ["The learned potential PET-MAD, first guess at the structure, which DFT may not use (8 atoms): 12 s on 4 vCPUs (Intel Xeon).", "r²SCAN single point, 5 runs (8 atoms): from 10 s (200 k-points, light settings) to 20 s (600 k-points) on 4 vCPUs (AMD EPYC), summing to 69 s.", "r²SCAN relaxation (8 atoms, 256 k-points, 6 steps): 21 s on 4 vCPUs (AMD EPYC).", "r²SCAN single point with band energies (8 atoms, 400 k-points, bands at 153 k-points): 35 s on 4 vCPUs (AMD EPYC).", "r²SCAN single point with density of states (8 atoms, 147 k-points, 1,176-point k-mesh for the density of states): 25 s on 4 vCPUs (AMD EPYC).", "r²SCAN+SOC single point with density of states (8 atoms, 147 k-points, 1,176-point k-mesh for the density of states): 22 s on 16 vCPUs (AMD EPYC).", "Together these used 17 vCPU-minutes."]}}